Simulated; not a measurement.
{"formula": "Sr2Au6Al", "space_group": "Fm-3m", "property": "relaxed structure and formation energy", "method": {"name": "r²SCAN", "program": "our DFT code", "known_error": "On alloys and other crystals with few anions or none in our tests, it missed measured formation enthalpies by 0.05 eV per atom and volumes by 1.5% on average. Its competing phases and elements may have used any of our builds. Put on one zero, their energies agreed within 0.13 meV per atom in nine of ten, but about one magnetic run in fifty ended in another state."}, "notes": ["A learned potential took the relaxation's first steps, and DFT finished it. No distortion of lower symmetry was looked for, except any that an order of spins or orbitals brings, so the crystal may be unstable against one.", "The values with spin–orbit coupling rest on a further run, with no atom moved. All the others leave it out. In our tests on six compounds, our DFT code and VASP differed by 0.01 eV per atom on average in the coupling's effect on the formation energy.", "The hull is built from a list of measured and predicted phases of these elements, in the same method. Most of those were relaxed by a learned potential and then loosely by DFT, which in a few left the potential's cell as it was.", "In our tests the cohesive energies of 22 transition metals missed by 0.4 eV per atom on average, and a compound carries its elements' errors in proportion.", "The states at the Fermi level are averaged over about 0.1 eV.", "The formation energy is relative to fcc Sr (ferromagnetic in r²SCAN, unlike the real metal; the moments lower that metal by about 8 meV per Sr atom), fcc Au and fcc Al.", "Our list of phases has no other structure of this formula, so none was compared."], "structure": {"cell": {"a": 9.286}, "sites": [["Sr", "8c", 0.25, 0.25, 0.25], ["Au", "24e", 0.2759, 0, 0], ["Al", "4a", 0, 0, 0]], "relaxed_in": "r²SCAN", "before_relaxation": {"source": "a calculated one from the Alexandria database", "space_group": "Fm-3m", "cell": {"a": 9.366}, "sites": [["Sr", "8c", 0.25, 0.25, 0.25], ["Au", "24e", 0.275, 0, 0], ["Al", "4a", 0, 0, 0]]}}, "values": {"formation_energy_eV_per_atom": -0.644, "energy_above_hull_meV_per_atom": 20, "cohesive_energy_eV_per_atom": 3.72, "band_gap_eV": 0.0, "states_at_fermi_level_per_eV_per_atom": 0.29, "unenhanced_sommerfeld_coefficient_mJ_per_K2_per_mol_of_atoms": 0.68, "density_g_per_cm3": 11.48, "volume_Å3_per_atom": 22.24, "magnetic_order": "none", "formation_energy_with_spin_orbit_eV_per_atom": -0.627, "band_gap_with_spin_orbit_eV": 0.0, "states_at_fermi_level_with_spin_orbit_per_eV_per_atom": 0.32, "dimensions_of_bonding": 3, "is_polar": false, "nearest_neighbours_Å": {"Au–Al": 2.56, "Sr–Au": 3.29}, "neighbours": {"Sr": "12 Au at 3.29 Å [cuboctahedron]", "Au": "1 Al at 2.56 Å, 4 Au at 2.94 Å and 4 Sr at 3.29 Å", "Al": "6 Au at 2.56 Å [octahedron]"}, "lowest_mixture_of_other_formulas": [{"formula": "Sr2Au6Al3", "space_group": "R-3c", "share_of_atoms": 0.407, "formation_energy_eV_per_atom": -0.702, "structure_is_by_analogy": true}, {"formula": "SrAu5", "space_group": "P6/mmm", "share_of_atoms": 0.296, "formation_energy_eV_per_atom": -0.482, "structure_is_from": "the Materials Project"}, {"formula": "SrAu2", "space_group": "Imma", "share_of_atoms": 0.296, "formation_energy_eV_per_atom": -0.793, "structure_is_from": "the Materials Project"}], "energy_above_that_mixture_meV_per_atom": 20}, "notes_on_the_results": {"notes": ["The relaxed crystal is itself among the listed phases, one from Alexandria.", "No lower state came from starting with parallel spins."]}, "run_times": {"relaxation_and_ground_state": ["The learned potential PET-MAD, first guess at the structure, which DFT may not use (9 atoms): 11 s on 4 vCPUs (AMD EPYC).", "Our DFT code, r²SCAN single point, 5 runs (9 atoms): from 5 s (4×4×4 k-mesh, spin-polarised) to 9 s (432 k-points) on 4 vCPUs, summing to 35 s.", "Our DFT code, r²SCAN relaxation (9 atoms, 6×6×6 k-mesh, 5 steps): 15 s on 4 vCPUs (Intel Xeon Platinum 8488C).", "Our DFT code, r²SCAN single point with band energies (9 atoms, 6×6×6 k-mesh, bands at 45 k-points): 9 s on 4 vCPUs (Intel Xeon 6975P-C).", "Our DFT code, r²SCAN single point with density of states (9 atoms, 5×5×5 k-mesh, 10×10×10 k-mesh for the density of states): 9 s on 4 vCPUs (AMD EPYC).", "Our DFT code, r²SCAN+SOC single point with density of states (9 atoms, 5×5×5 k-mesh, 10×10×10 k-mesh for the density of states): 29 s on 4 vCPUs (AMD EPYC).", "Together these used 7.2 vCPU-minutes."]}}